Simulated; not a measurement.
{"formula": "Sb2Te2S", "space_group": "Pnma", "property": "effective masses", "method": {"name": "r²SCAN+rVV10 without spin–orbit coupling or phonons, as the bare bands' conductivity masses, averaged over each edge's carriers at 300 K", "program": "The DFT code and BoltzTraP2 26.3.1", "known_error": "Our tests don't cover masses that fail their checks, or that are from a gap under 0.1 eV."}, "notes": ["The remaining notes are on the crystal's structure and ground state.", "Without spin–orbit coupling, a narrow gap in r²SCAN+rVV10 of a compound of Sb, Te, Hg or Tl can be too wide as well as too narrow."], "caution": "Some of these results are doubtful; see the notes after them.", "values": {"electron_mass_mₑ": null, "hole_mass_mₑ": null}, "structure": {"cell": {"a": 9.621, "b": 6.054, "c": 10.923}, "sites": [["Sb", "4c", 0.0629, 0.25, 0.2275], ["Sb", "4c", 0.174, 0.25, 0.5832], ["Te", "4c", 0.3692, 0.25, 0.0688], ["Te", "4c", 0.4574, 0.25, 0.6632], ["S", "4c", 0.2623, 0.25, 0.3717]], "relaxed_in": "r²SCAN+rVV10", "starting_structure": "a calculated one from the Alexandria database"}, "ground_state": {"method": "r²SCAN+rVV10", "program": "dft", "energy_above_hull_meV_per_atom": 69, "magnetic_order": "none"}, "notes_on_the_results": {"notes": ["Carrier masses, by BoltzTraP2 on the DFT code's bands in r²SCAN+rVV10 without spin–orbit coupling, whose gap is 0.28 eV. They are averaged over the carriers in all of a band edge's valleys at 300 K, with one relaxation time. Below, k is in the reciprocal axes of the conventional cell. The figures in these notes are only a guide, and aren't given as values.", "Electrons, whose edge lies at the zone-boundary point k = (0, 0.5, 0.5): 0.037 mₑ along b, 0.53 along a and 0.86 along c, with a harmonic mean of 0.10. Their density-of-states mass, with all bands and valleys, is 0.46 mₑ. Two bands meet at the edge, to within 5 meV.", "Holes, whose edge lies at a point near k = (0.01, 0.47, 0.14): 0.060 mₑ along b, 0.82 along a and 2.11 along c, with a harmonic mean of 0.16. Their density-of-states mass, with all bands and valleys, is 1.05 mₑ. At the edge's own wavevector, the next band lies 0.32 eV lower. Among the states within 0.1 eV of the edge, that vertical distance falls to zero.", "The interpolation failed our checks on a uniform k-mesh of 90 points, so these masses are from one of 660, with any finer points near the band edges.", "These masses aren't settled, since they fail our usual checks: an interpolated band edge lies 19 meV from the calculated one.", "The remaining notes are on the crystal's structure and ground state.", "Another structure of this formula, one built by analogy with a form of Sb₂Te₂Se, in space group R-3m, whose strongest bonds, judged by their lengths, form layers, lies 67 meV per atom below the crystal.", "The ground state's band edges weren't searched for again with spin–orbit coupling, so its gap with that may be too wide."]}, "run_times": {"this_property": ["r²SCAN+rVV10 single point with band energies, 33 runs (20 atoms, 54 k-points): from 8 s (bands at 1 k-point) to 2.6 min (bands at 904 k-points) on 16 vCPUs, summing to 45 min.", "BoltzTraP2, band interpolation and Boltzmann transport (20 atoms, 9 bands, 634 irreducible k-points): 11 s on 4 vCPUs (AMD EPYC).", "BoltzTraP2, band interpolation and Boltzmann transport, 2 runs (20 atoms, 9 bands): 42 s (1,773 irreducible k-points) and 4.5 min (5,013 irreducible k-points) on 32 vCPUs.", "Together these used 15 vCPU-hours."]}}